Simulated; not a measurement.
{"formula": "Ti2CoRh", "space_group": "P4/mmm", "property": "optical response and colour of a metal", "method": {"name": "r²SCAN", "program": "dft", "known_error": "In our tests on 21 metals, its reflectance near 633 nm missed the measured one by 4 percentage points in the median, but by 19 to 28 in copper, TiN and AuAl₂, and in an earlier test by 38 in VN."}, "notes": ["The spectrum is that of independent particles, without local fields or spin–orbit coupling. The free electrons' damping isn't calculated, but taken as 0.1 eV. The transitions between bands are smeared by 0.1 eV, and their lifetimes, which would smooth peaks and dips, are left out.", "A reflectance is a flat surface's at normal incidence, and the colour is that of its mirror reflection in daylight. They and ε are means over polarisations. The film is free-standing and has that mean ε, and the sunlight is AM1.5G. The sphere is far smaller than the wavelength, and a value for a range is a mean over photon energy. The dip is the lowest clear local minimum from 390 to 750 nm, and its place is only rough.", "These are the figures of the magnetic order that is given, and can change much with that order. The plasma energy and colour can be far off if the moments are false.", "The lowest plasmon is taken as the first energy at which ε₁ rises through zero with an ε₂ under 2, or under 5 if that zero is sharp. The strongest peak of energy loss can lie far higher. Over 8 eV ε₁ often grazes zero, so the plasmon can be many eV wide, and another zero could have counted. Its energy hasn't been tested against measurement.", "The remaining notes are on the crystal's structure and ground state.", "r²SCAN puts the magnetic metals Cr, Fe and Co too low in energy beside many of their compounds, so one that has been made can seem unstable, most of all where that element is among its competing phases.", "r²SCAN can give a metal moments that are too large, or that the real one lacks, and can choose the wrong order."], "values": {"unscreened_plasma_energy_of_free_electrons_eV": 4.59, "least_unscreened_plasma_energy_over_polarisations_eV": 4.22, "polarisation_of_plasmon_and_onset": "along c", "lowest_plasmon_eV": 14.14, "interband_onset_eV": null, "reflectance_percent": {"450 nm": 54, "550 nm": 48, "633 nm": 47, "650 nm": 46}, "permittivity_at_633_nm": {"ε1": 10, "ε2": 18}, "dip_in_reflectance": {"wavelength_nm": 720, "reflectance_percent": 45}, "interband_ε2": {"0.5 eV": 48, "0.75 eV": 39, "1 eV": 29, "1.25 eV": 22, "1.5 eV": 16, "2 eV": 18, "3 eV": 22, "5 eV": 12}, "colour_CIELAB": {"L*": 75, "a*": 0, "b*": -4, "C*": 4}, "sunlight_absorbed_by_an_opaque_piece_percent": 45, "daylight_through_a_10_nm_film_percent": 22, "width_of_hyperbolic_range_eV": 0.0, "absorption_of_a_small_sphere_in_water_um2_per_um3": {"400 to 700 nm": 9.4, "700 to 1350 nm": 6.4}, "mean_interband_ε2_from_800_to_2500_nm": 29}, "structure": {"cell": {"a": 4.31, "c": 3.05}, "sites": [["Ti", "2e", 0, 0.5, 0.5], ["Co", "1a", 0, 0, 0], ["Rh", "1c", 0.5, 0.5, 0]], "relaxed_in": "r²SCAN", "starting_structure": "a calculated one from the Alexandria database"}, "ground_state": {"method": "r²SCAN", "program": "dft", "energy_above_hull_meV_per_atom": 14, "magnetic_order": "ferromagnetic"}, "notes_on_the_results": {"notes": ["The free electrons' plasma energy is 4.59 eV (4.2 across c and 5.3 along c). The plasmon is given for light polarised along c, where the crystal conducts best. That polarisation's ε₁ first rises through zero at 1.53 eV, but with an ε₂ of 17 that is too damped to count as a plasmon. The lowest zero that is sharp, or has little loss, is the plasmon at 14.14 eV.", "Up to 8 eV, the mean ε₂ of the transitions between bands has a local peak of 25 at 2.8 eV. For light polarised along c, the ε₂ of the transitions between bands is already over 1 at 0.3 eV, the lowest energy that is looked at, so no onset is given. A clear window, in which it stays under 1 just above the plasmon, is looked for only where the plasmon lies under 5 eV.", "At 633 nm, depending on the polarisation, it reflects 48% across c and 45% along c, a contrast of 2 points by the unrounded values.", "Between 0.5 and 5 eV, a small sphere of it in water absorbs with its most prominent peak at 1.56 eV, where its cross-section for each volume is 8.7 μm² per μm³ and ε is 0.60 + 17i for the polarisation that absorbs most. By 5 eV that cross-section has risen further, to 43. The sphere's plasmon needs ε₁ near −3.5 and a small ε₂.", "From 1.39 eV to 1.53 eV, ε₁ is negative for one polarisation and positive for another. But to count as hyperbolic it has to be larger in size than ε₂ in both, and no such range is 0.05 eV wide. Within that stretch it comes nearest at 1.44 eV, where ε is 1.5 + 17i across c and −1.9 + 20i along c."]}, "run_times": {"this_property": ["r²SCAN single point with independent-particle optics (4 atoms, 3,744 k-points, 1,872-point k-mesh for the optics, 71 bands, k·p interpolation between the k-points, spin-polarised): 2.5 min on 4 vCPUs (Intel Xeon)."]}}